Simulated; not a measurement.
{"formula": "RbCuGaF6", "space_group": "C2", "property": "magnetic ground state among collinear orders", "method": {"name": "r²SCAN", "program": "dft", "known_error": "On insulators without a U in our tests, it told rightly whether a magnet has a net moment or is an antiferromagnet in 124 of 135, missed measured ordered moments by 0.4 μB on average, and gave an order to 9 of 22 that really have none. Its competing phases and elements may have used any of our builds. Put on one zero, their energies agreed within 0.13 meV per atom in nine of ten, but about one magnetic run in fifty ended in another state."}, "notes": ["The moments are spins alone, and a site's is that within a sphere whose radius is about 0.4 of its atom's shortest bond.", "A label such as F1 counts that element's sites, in the structure's order."], "caution": "Some of these results are doubtful; see the notes after them.", "structure": {"cell": {"a": 5.408, "b": 8.853, "c": 6.088, "beta": 92.11}, "sites": [["Rb", "2a", 0, 0, 0], ["Cu", "2b", 0, 0.6798, 0.5], ["Ga", "2b", 0, 0.3426, 0.5], ["F", "4c", 0.118, 0.5117, 0.6753], ["F", "4c", 0.1572, 0.2114, 0.6961], ["F", "4c", 0.1973, 0.83, 0.658]], "relaxed_in": "r²SCAN", "starting_structure": "a calculated one from the Alexandria database"}, "values": {"magnetic_order": "ferromagnetic", "kind_of_order_is_decided_in_this_method": false, "net_moment_μB_per_formula_unit": 1.0, "magnetisation_T": 0.08, "site_moments_μB": {"Cu": 0.78, "F1": 0.06, "F3": 0.05}, "list_of_orders": [{"order": "spins opposed in none of the Cu–Cu pairs at 5.19 Å and all at 6.09 Å", "energy_meV_per_magnetic_atom": 0.0}, {"order": "parallel spins", "energy_meV_per_magnetic_atom": 0}, {"order": "spins opposed in all of the Cu–Cu pairs at 5.19 Å and all at 6.09 Å", "energy_meV_per_magnetic_atom": 0.1}, {"order": "spins opposed in all of the Cu–Cu pairs at 5.19 Å and none at 6.09 Å", "energy_meV_per_magnetic_atom": 0.1}]}, "ground_state": {"method": "r²SCAN", "program": "dft", "energy_above_hull_meV_per_atom": 33}, "notes_on_the_results": {"notes": ["By their coarse meshes of k-points, the list's energies can be several meV off.", "The lowest orders that were compared lie within 1 meV per magnetic atom of each other, so in this method the crystal would order only below about 10 K, if at all, unless other pairs of spins couple more strongly.", "The crystal lies 33 meV per atom above another structure of this formula, one built by analogy with a form of RbCuAlF₆, in space group Pnma.", "The magnetic order is undecided, since the lowest states are too close to rank with confidence. One of them has opposed spins and no net moment, and the values are for another.", "This is the lowest state found from seven collinear starts. The list's distances and energies, per Cu, are from rougher runs with fewer k-points, on the structure relaxed from parallel spins. With the full k-points, and relaxed only where that promised a gain, the best other state lies within 0.1 meV per Cu of it. In the rougher runs, an opposed order at +0.1 meV per Cu has a gap in r²SCAN that is 0.07 eV wider than parallel spins'. The list leaves out further states, from +0.1 up.", "Without a U, the gap in r²SCAN of a compound with moments on an open d shell can be several times too narrow."]}}